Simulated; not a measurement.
{"reaction": "Ta(OMe)5 + NH3 → Ta(NH2)(OMe)4 + MeOH", "what": "Exchange of OMe in pentamethoxotantalum with NH3, in the gas", "ligands": {"OMe": "methoxo", "NH2": "amido"}, "about": "Each species is calculated as one uncharged molecule in vacuum, in its lowest form found, whatever its form in a real solid, liquid or vapour. Molecules are chosen to fill series, and some have never been made.", "series": ["Exchange of X in TaX5 with NH3, in the gas", "Exchange of OMe in Ta(OMe)5 with a co-reactant, in the gas"], "method": {"program": "The DFT code, in Gaussian basis sets, with all electrons and scalar relativity (X2C).", "structures": "Shapes, conformers and spins were searched with the learned potential OrbMol-v2. The lowest few of each spin were then relaxed in PBE0-D3(BJ), which also gave the harmonic vibrations. That used x2c-TZVPPall on C and H, and the energies' basis on other atoms.", "energies": "Single points on those structures, each with a search for lower electronic states, in x2c-TZVPPall (quadruple zeta from K on) with added diffuse functions, and with no counterpoise correction. Open shells are unrestricted, and so is a singlet where that lowers it. Each species has the spin that is lowest in ωB97M-V, which is the main method. ωB97M(2) is a double hybrid.", "CCSD(T)": "On restricted Hartree–Fock orbitals, in x2c-TZVPPall, plus MP2's change on going to x2c-QZVPPall with added diffuse functions. Hf to Hg instead have cc-pwCVTZ-PP and cc-pwCVQZ-PP, with core potentials. The valence is correlated, with any shells just under it, and the rest is frozen. It isn't extrapolated to a complete basis.", "thermal_terms": "An ideal gas at 1 bar, of rigid rotors with PBE0-D3(BJ)'s unscaled harmonic vibrations. The entropy of modes under about 100 cm⁻¹ is damped by Grimme's formula. Only one conformer counts, so entropies and free energies of floppy molecules are rough. All the methods share these terms, and the spin–orbit shift.", "charges_and_bond_orders": "Intrinsic charges and spin populations come from the DFT code's own form of intrinsic atomic orbitals, and bond orders are Wiberg–Mayer indices in similar orbitals.", "spin_orbit_coupling": "Its shift is that of self-consistent two-component PBE0, in a triple-zeta basis with spin–orbit core potentials on heavy atoms. A light degenerate radical has its first-order lowering instead, and a free F, Cl or Br atom has its hydride's shift plus that lowering (an atom's from the DFT code's built-in PBE atom)."}, "check_against_measurements": "This reaction counts as unchecked, as the check had too few cases like it. On 30 measured exchange enthalpies (nearly all the mean, per ligand, of replacing all of a centre's halides, methyls or hydrides with HF or water), ωB97M-V is off by a mean of 5 kJ/mol (11%), and passes the marks that were set beforehand.", "check_of_the_search": "Of 139 random reactions that were searched again, with 2.5 times the effort and other random starts, 0 of 263 species and 2 of 32 saddles came out over 4 kJ/mol lower. The largest fall in a barrier was 41 kJ/mol (13%). The reaction enthalpies moved by a mean of 0.1 kJ/mol (0.04%). That leaves out 1 whose repeat hadn't ended.", "products_less_reactants": {"enthalpy_at_298_K_kJ_per_mol": {"ωB97M-V": 45.9, "PBE0-D3(BJ)": 43.1, "r²SCAN-D4": 48.9, "ωB97M(2)": 47.4, "CCSD(T)": 48.6}, "agreement": "The 5 values agree on its sign. They span 6 kJ/mol, or 13% of ωB97M-V's.", "its_parts_kJ_per_mol": {"ωB97M-V electronic energy": 46.3, "spin–orbit shift": 0.0, "PBE0-D3(BJ) zero-point energy": 1.8, "heating to 298 K": -2.3}, "PBE0-D3(BJ)_entropy_at_298_K_J_per_mol_K": 15, "ωB97M-V_Gibbs_energy_at_1_bar_kJ_per_mol": {"298 K": 41, "500 K": 38, "700 K": 34}, "D3(BJ)_dispersion's_part_of_PBE0's_value_kJ_per_mol": 2.6}, "barrier": {"path": "One step, in the reactant's spin, in which one molecule of the co-reactant binds to the centre, and passes a hydrogen to the leaving ligand's donor atom. No other mechanism was searched, and one may be faster. Any complex of the two reactants isn't calculated here. Where a Lewis acid meets a base such as NH3 or H2O, the barrier from their complex can be higher by 100 kJ/mol or more.", "search": "It's the lowest found in 48 tries with the learned potential OrbMol-v2, refined in PBE0-D3(BJ). Only the potential's own saddle, which lies close by, was followed downhill to both sides.", "check_against_measurements": "This kind of step is unchecked, as the check had no such case. A check on 9 measured activation energies (of β-hydride elimination from alkyls of B, Al and Ga, and of the decay of SiH4, Si2H6 and GeH4) missed its marks, as only 5 gave a saddle in PBE0. With ωB97M-V added for such saddles, 9 of the same cases give one, and ωB97M-V is off by a mean of 10 kJ/mol (6.3%), and most on Si2H6, whose saddle lies under its products. Its changes between like molecules are 83% off, and too few are clear for a verdict.", "notes": ["In enthalpy the saddle lies below the separate products, so parting those takes more than this barrier."], "from_the_separate_reactants_to_the_saddle_without_tunnelling": {"enthalpy_at_298_K_kJ_per_mol": {"ωB97M-V": 11.6, "PBE0-D3(BJ)": 8.1, "r²SCAN-D4": 6.1, "ωB97M(2)": 11.7, "CCSD(T)": 11.4}, "agreement": "The 5 values agree on its sign. They span 6 kJ/mol, or 48% of ωB97M-V's.", "its_parts_kJ_per_mol": {"ωB97M-V electronic energy": 18.2, "spin–orbit shift": 0.3, "PBE0-D3(BJ) zero-point energy": -1.4, "heating to 298 K": -5.5}, "PBE0-D3(BJ)_entropy_at_298_K_J_per_mol_K": -167, "ωB97M-V_Gibbs_energy_at_1_bar_kJ_per_mol": {"298 K": 61, "500 K": 95, "700 K": 128}, "D3(BJ)_dispersion's_part_of_PBE0's_value_kJ_per_mol": -16.0}, "saddle_in_PBE0-D3(BJ)": {"imaginary_wavenumber_cm⁻¹": 850, "breaking": [{"bond": "N–H", "length_Å": 1.354, "order": 0.39}, {"bond": "Ta–O", "length_Å": 2.256, "order": 0.32}], "forming": [{"bond": "O–H", "length_Å": 1.151, "order": 0.45}, {"bond": "Ta–N", "length_Å": 2.179, "order": 0.54}], "moving_hydrogen's_intrinsic_charge_e": 0.34, "centre's_intrinsic_charge_e": 1.82, "atoms_Å": "Ta 0.000 0.000 0.000; C 2.801 -1.424 0.418; O 1.578 -0.818 0.667; H 2.861 -2.385 0.938; H 3.619 -0.793 0.781; H 2.937 -1.591 -0.655; C -0.394 -2.961 -0.696; O -0.832 -1.668 -0.417; H -1.252 -3.638 -0.739; H 0.293 -3.319 0.078; H 0.127 -3.000 -1.659; C 0.489 -0.300 -3.230; O 1.086 -0.247 -1.962; H -0.309 -1.046 -3.241; H 0.053 0.665 -3.512; H 1.232 -0.576 -3.985; C -2.428 0.771 -1.856; O -1.376 0.924 -0.963; H -3.340 1.213 -1.442; H -2.617 -0.291 -2.052; H -2.214 1.269 -2.807; C -1.754 1.211 2.229; O -0.671 0.526 1.678; H -1.395 1.971 2.929; H -2.345 1.698 1.447; H -2.396 0.514 2.775; N 1.278 1.671 -0.567; H 1.401 0.797 -1.594; H 2.111 1.857 -0.026; H 0.819 2.544 -0.784"}}, "rates": {"method": "Transition-state theory for this one path, with no tunnelling or recrossing, for a free precursor molecule in 100 Pa of the co-reactant. It's capped where the step or its reverse would outrun the collisions of hard spheres 5 Å across. Where the two bind by over about 90 kJ/mol, most of the precursor can be held as their complex, and reacts more slowly than this. It's the forward rate alone, in the high-pressure limit, so a small molecule at a reactor's pressure can be far slower, and a surface far faster. The rates aren't checked against measurements, and an error of 10 kJ/mol changes one 8-fold at 300 °C. The methods share their entropies, whose error can be tenfold too, and isn't in the spread.", "200 °C": {"log10_of_the_rate_per_s": {"ωB97M-V": 0.0, "PBE0-D3(BJ)": 0.4, "r²SCAN-D4": 0.6, "ωB97M(2)": 0.0, "CCSD(T)": 0.0}, "spread_across_methods_in_powers_of_ten": 0.6, "in_ωB97M-V": {"set_by": "the saddle", "ΔH_kJ_per_mol": 12, "log10_of_the_prefactor_of_exp(−ΔH/RT)_per_s": 1.3}}, "300 °C": {"log10_of_the_rate_per_s": {"ωB97M-V": 0.3, "PBE0-D3(BJ)": 0.6, "r²SCAN-D4": 0.8, "ωB97M(2)": 0.3, "CCSD(T)": 0.3}, "spread_across_methods_in_powers_of_ten": 0.5, "in_ωB97M-V": {"set_by": "the saddle", "ΔH_kJ_per_mol": 13, "log10_of_the_prefactor_of_exp(−ΔH/RT)_per_s": 1.5}}, "400 °C": {"log10_of_the_rate_per_s": {"ωB97M-V": 0.6, "PBE0-D3(BJ)": 0.8, "r²SCAN-D4": 1.0, "ωB97M(2)": 0.5, "CCSD(T)": 0.6}, "spread_across_methods_in_powers_of_ten": 0.4, "in_ωB97M-V": {"set_by": "the saddle", "ΔH_kJ_per_mol": 14, "log10_of_the_prefactor_of_exp(−ΔH/RT)_per_s": 1.6}}}, "species": [{"species": "Ta(OMe)5", "name": "pentamethoxotantalum", "formula": "C5H15O5Ta", "spin": "singlet", "starts_relaxed": {"by the learned potential": 40, "by DFT, until clearly higher": 1}, "in_PBE0-D3(BJ)": {"bonds_to_the_centre": [{"ligand": "OMe", "count": 3, "distances_Å": {"Ta–O": 1.904}, "bond_order": 0.92, "relaxed_force_constant_N_per_m": 350, "ligand's_intrinsic_charge_e": -0.35}, {"ligand": "OMe", "count": 1, "distances_Å": {"Ta–O": 1.887}, "bond_order": 0.95, "relaxed_force_constant_N_per_m": 383, "ligand's_intrinsic_charge_e": -0.35}, {"ligand": "OMe", "count": 1, "distances_Å": {"Ta–O": 1.918}, "bond_order": 0.88, "relaxed_force_constant_N_per_m": 325, "ligand's_intrinsic_charge_e": -0.38}], "angles_degrees": {"O–Ta–O": [86, 87, 89, 90, 92, 95, 118, 119, 123, 172]}, "centre's_charge_e": {"intrinsic": 1.85, "Bader": 3.02}, "dipole_moment_D": 0.89, "highest_filled_level_eV": -7.66, "orbital_gap_eV": 7.36, "zero_point_energy_kJ_per_mol": 549.5, "entropy_at_298_K_J_per_mol_K": 581, "strongest_harmonic_infrared_bands_[cm⁻¹,km/mol]": [[1147, 680], [1176, 449], [1187, 394], [1192, 278], [3017, 293]], "atoms_Å": "Ta 0.000 0.000 0.000; C 2.326 -1.004 1.881; O 1.570 -0.782 0.740; H 2.139 -2.003 2.288; H 2.079 -0.262 2.649; H 3.392 -0.925 1.646; C -0.458 -3.018 0.269; O -0.843 -1.714 -0.057; H -0.997 -3.358 1.159; H 0.617 -3.080 0.463; H -0.705 -3.690 -0.558; C 0.471 1.318 -2.729; O 0.843 0.638 -1.564; H 0.648 0.682 -3.600; H -0.587 1.595 -2.697; H 1.074 2.224 -2.833; C -3.064 0.411 -0.578; O -1.705 0.696 -0.536; H -3.591 0.889 0.255; H -3.226 -0.671 -0.516; H -3.500 0.779 -1.511; C -0.883 2.140 2.018; O -0.048 1.123 1.544; H -0.302 3.054 2.171; H -1.690 2.352 1.310; H -1.320 1.846 2.976"}}, {"species": "NH3", "name": "ammonia", "formula": "H3N", "smiles": "N", "spin": "singlet"}, {"species": "Ta(NH2)(OMe)4", "name": "amidotetramethoxotantalum", "formula": "C4H14NO4Ta", "spin": "singlet", "starts_relaxed": {"by the learned potential": 40, "by DFT, until clearly higher": 3}, "in_PBE0-D3(BJ)": {"bonds_to_the_centre": [{"ligand": "NH2", "count": 1, "distances_Å": {"Ta–N": 1.996}, "bond_order": 0.97, "relaxed_force_constant_N_per_m": 336, "ligand's_intrinsic_charge_e": -0.35}, {"ligand": "OMe", "count": 4, "distances_Å": {"Ta–O": 1.898}, "bond_order": 0.91, "relaxed_force_constant_N_per_m": 360, "ligand's_intrinsic_charge_e": -0.37}], "angles_degrees": {"N–Ta–O": [84, 122], "O–Ta–O": [92, 94, 117, 169]}, "centre's_charge_e": {"intrinsic": 1.79, "Bader": 2.97}, "dipole_moment_D": 1.44, "highest_filled_level_eV": -7.13, "orbital_gap_eV": 6.83, "zero_point_energy_kJ_per_mol": 506.8, "entropy_at_298_K_J_per_mol_K": 550, "strongest_harmonic_infrared_bands_[cm⁻¹,km/mol]": [[506, 208], [1154, 400], [1189, 290], [1208, 720], [2995, 195]], "atoms_Å": "Ta 0.000 0.000 0.000; N -0.658 1.654 0.903; H -1.581 1.768 1.289; H -0.114 2.491 1.038; C 0.164 -2.540 1.726; O 0.678 -1.474 0.986; H 0.636 -3.473 1.404; H 0.375 -2.397 2.790; H -0.919 -2.628 1.590; C -3.142 -0.363 0.383; O -1.792 -0.604 0.208; H -3.526 -0.911 1.249; H -3.340 0.706 0.537; H -3.702 -0.681 -0.502; C 0.740 0.255 -2.971; O -0.028 -0.184 -1.891; H 0.189 1.006 -3.546; H 1.684 0.695 -2.631; H 0.963 -0.588 -3.631; C 2.505 1.947 0.327; O 1.665 0.918 -0.056; H 2.685 2.637 -0.503; H 2.082 2.517 1.164; H 3.469 1.545 0.654"}}, {"species": "MeOH", "name": "methanol", "formula": "CH4O", "smiles": "CO", "spin": "singlet"}], "run_times": ["search over shapes, conformers and spins, with the learned potential OrbMol-v2, 4 runs (4 to 26 atoms): 11 to 516 s each on 4 vCPUs (AMD EPYC).", "PBE0-D3(BJ) relaxations and vibrations, in the DFT code, 2 runs (24 to 26 atoms): 207 to 558 s each on 16 vCPUs (AMD EPYC).", "single points in four functionals, with PBE0's charges and bond orders, in the DFT code, 3 runs (24 to 30 atoms): 91 to 197 s each on 16 vCPUs (AMD EPYC).", "PBE0-D3(BJ) relaxations and vibrations, in the DFT code, 2 runs (4 to 6 atoms): 7 to 16 s each on 4 vCPUs (AMD EPYC).", "single points in four functionals, with PBE0's charges and bond orders, in the DFT code, 2 runs (4 to 6 atoms): 15 to 20 s each on 4 vCPUs (AMD EPYC).", "PBE0 single points without and with spin–orbit coupling, in the DFT code, 2 runs (24 to 26 atoms): 17 to 28 s each on 8 vCPUs (AMD EPYC).", "CCSD(T) in a triple-zeta basis, and MP2 in a quadruple-zeta one, in the DFT code, 3 runs (24 to 30 atoms): 39 to 68 s each on one H200.", "PBE0 single points without and with spin–orbit coupling, in the DFT code, 2 runs (4 to 6 atoms): 3 to 7 s each on 4 vCPUs (AMD EPYC).", "CCSD(T) in a triple-zeta basis, and MP2 in a quadruple-zeta one, in the DFT code, 2 runs (4 to 6 atoms): 3 to 5 s each on 4 vCPUs (AMD EPYC).", "search for the saddle point, with the learned potential OrbMol-v2 (30 atoms): 1,488 s on 4 vCPUs (AMD EPYC).", "PBE0-D3(BJ) saddle search and vibrations, in the DFT code (30 atoms): 310 s on 16 vCPUs (AMD EPYC).", "PBE0 single points without and with spin–orbit coupling, in the DFT code (30 atoms): 28 s on 16 vCPUs (AMD EPYC)."]}